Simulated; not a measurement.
{"formula": "Ag3PO4", "space_group": "P-43n", "property": "phonon spectrum", "method": {"name": "harmonic phonons by finite displacements in r²SCAN", "program": "Our DFT code for the forces and phonopy 4.13 for the interpolation, with our own scripts for the force constants and sums", "known_error": "In our tests of r²SCAN, 11 of 136 crystals with a measured structure had an imaginary mode, and in 7 crystals whose lowest mode was at 20i to 73i cm⁻¹, VASP's lay within 9 cm⁻¹ of it."}, "notes": ["The force constants are from frozen waves at 4 distinct wavevectors, on a superlattice that is at least 12 Å across.", "The LO–TO splitting is from Born charges and ε∞ found by perturbation theory in our DFT code with r²SCAN.", "The optical frequencies at Γ are without the shift of the longitudinal modes.", "The zone's boundary is listed only where a wave doubles the cell.", "The dispersion's lines are in the reciprocal axes of the conventional cell, and run from Γ up to the wave that doubles the primitive cell. A point with * is interpolated, which is least sure for the lowest branches, and can make a real mode imaginary. At ζ = 0 the longitudinal modes have their shift for that direction.", "A negative frequency is an imaginary one.", "The remaining notes are on the crystal's structure and ground state.", "A real form can lie above another if it is made at high pressure or temperature. DFT can also misrank two forms, as r²SCAN puts rutile above anatase, and hcp Co above bcc.", "r²SCAN puts Cu's and Ag's filled d levels too high, so such a compound's gap is typically 0.8 to 1.5 eV too narrow, and can close."], "caution": "Some of these results are doubtful; see the notes after them.", "structure": {"cell": {"a": 6.019}, "sites": [["Ag", "6c", 0.25, 0.5, 0], ["P", "2a", 0, 0, 0], ["O", "8e", 0.1488, 0.1488, 0.1488]], "relaxed_in": "r²SCAN", "starting_structure": "a measured one from the Crystallography Open Database"}, "values": {"has_imaginary_modes": true, "most_imaginary_frequency_cm-1": -30, "most_imaginary_at": "Γ", "highest_frequency_cm-1": 1008, "optical_frequencies_at_gamma_cm-1": [-30, -30, -30, 43, 43, 43, 69, 69, 81, 81, 81, 87, 88, 88, 88, 129, 129, 129, 196, 196, 196, 221, 221, 221, 252, 252, 252, 398, 398, 449, 449, 535, 535, 535, 538, 538, 538, 899, 906, 950, 950, 950, 980, 980, 980], "highest_longitudinal_frequency_at_gamma_cm-1": 1008, "frequencies_at_zone_boundary_cm-1": {"X": [-15, -15, 31, 31, 39, 39, 44, 44, 51, 51, 70, 70, 88, 88, 102, 102, 108, 108, 173, 173, 185, 185, 197, 197, 205, 205, 223, 223, 233, 233, 423, 423, 429, 429, 534, 534, 536, 536, 549, 549, 903, 903, 962, 962, 966, 966, 995, 995], "M": [-9, 27, 32, 36, 36, 48, 53, 53, 53, 60, 60, 70, 86, 86, 99, 99, 102, 112, 122, 122, 132, 203, 203, 209, 221, 228, 228, 228, 235, 251, 418, 418, 426, 426, 534, 534, 536, 538, 541, 552, 904, 904, 950, 955, 966, 966, 991, 999], "R": [47, 47, 47, 47, 47, 47, 59, 59, 59, 59, 59, 59, 86, 86, 86, 86, 133, 133, 165, 165, 165, 165, 165, 165, 232, 232, 232, 232, 232, 232, 421, 421, 421, 421, 539, 539, 539, 539, 539, 539, 905, 905, 970, 970, 970, 970, 970, 970]}, "dispersion_cm-1": {"(ζ, 0, 0)": {"ζ = 0": [-30, -30, 0, 0, 0, 15, 43, 43, 43, 69, 69, 81, 81, 83, 87, 88, 88, 88, 129, 129, 139, 196, 196, 221, 221, 221, 237, 252, 252, 252, 398, 398, 449, 449, 535, 535, 538, 538, 538, 554, 899, 906, 950, 950, 980, 980, 980, 1008], "ζ = 1/4*": [-22, -22, 18, 18, 30, 41, 41, 58, 58, 60, 63, 67, 70, 88, 89, 92, 100, 100, 152, 152, 153, 200, 200, 208, 219, 220, 220, 231, 246, 246, 406, 409, 440, 444, 534, 534, 537, 537, 542, 553, 900, 906, 954, 954, 975, 975, 985, 1004], "ζ = 1/2": [-15, -15, 31, 31, 39, 39, 44, 44, 51, 51, 70, 70, 88, 88, 102, 102, 108, 108, 173, 173, 185, 185, 197, 197, 205, 205, 223, 223, 233, 233, 423, 423, 429, 429, 534, 534, 536, 536, 549, 549, 903, 903, 962, 962, 966, 966, 995, 995]}, "(ζ, ζ, 0)": {"ζ = 0": [-30, -30, 0, 0, 0, 15, 43, 43, 43, 69, 69, 81, 81, 83, 87, 88, 88, 88, 129, 129, 139, 196, 196, 221, 221, 221, 237, 252, 252, 252, 398, 398, 449, 449, 535, 535, 538, 538, 538, 554, 899, 906, 950, 950, 980, 980, 980, 1008], "ζ = 1/4*": [-17, 19, 22, 30, 33, 39, 53, 55, 59, 63, 66, 69, 70, 81, 84, 93, 101, 103, 152, 157, 174, 175, 198, 202, 211, 219, 225, 237, 241, 247, 409, 414, 435, 438, 534, 535, 537, 538, 542, 553, 901, 905, 951, 957, 969, 973, 987, 1004], "ζ = 1/2": [-9, 27, 32, 36, 36, 48, 53, 53, 53, 60, 60, 70, 86, 86, 99, 99, 102, 112, 122, 122, 132, 203, 203, 209, 221, 228, 228, 228, 235, 251, 418, 418, 426, 426, 534, 534, 536, 538, 541, 552, 904, 904, 950, 955, 966, 966, 991, 999]}, "(ζ, ζ, ζ)": {"ζ = 0": [-30, -30, 0, 0, 0, 15, 43, 43, 43, 69, 69, 81, 81, 83, 87, 88, 88, 88, 129, 129, 139, 196, 196, 221, 221, 221, 237, 252, 252, 252, 398, 398, 449, 449, 535, 535, 538, 538, 538, 554, 899, 906, 950, 950, 980, 980, 980, 1008], "ζ = 1/4*": [21, 21, 26, 36, 36, 49, 49, 56, 65, 65, 65, 69, 69, 78, 94, 94, 94, 96, 167, 167, 174, 179, 179, 180, 222, 222, 228, 236, 236, 247, 414, 414, 432, 432, 535, 535, 536, 541, 541, 551, 902, 905, 955, 955, 963, 981, 981, 1000], "ζ = 1/2": [47, 47, 47, 47, 47, 47, 59, 59, 59, 59, 59, 59, 86, 86, 86, 86, 133, 133, 165, 165, 165, 165, 165, 165, 232, 232, 232, 232, 232, 232, 421, 421, 421, 421, 539, 539, 539, 539, 539, 539, 905, 905, 970, 970, 970, 970, 970, 970]}}, "density_of_states": {"bin_width_cm-1": 100, "percent_of_modes": [32, 16, 14, 0, 8, 12, 0, 0, 0, 16, 1], "percent_imaginary": 1.6}, "mean_frequency_cm-1": null, "zero_point_energy_meV_per_atom": null, "vibrational_entropy_J_per_K_mol_atoms": null, "isochoric_heat_capacity_J_per_K_mol_atoms": null}, "ground_state": {"method": "r²SCAN", "program": "our DFT code", "energy_above_hull_meV_per_atom": 12, "magnetic_order": "none"}, "notes_on_the_results": {"notes": ["There are imaginary modes at 3 of the 4 wavevectors that were calculated. The lowest calculated mode is 30i cm⁻¹ at Γ. It has 85% of its kinetic energy on Ag and 12% on O. Ag moves furthest. So the crystal would distort at 0 K, unless zero-point motion prevents it. Heat can make such a structure stable, which harmonic phonons can't show.", "The sums over the modes don't count as values, since they need every mode to be real. With every imaginary mode, which is 1.6% of all, taken as a real one of the same size, the sums over the zone give a mean frequency of 335 cm⁻¹, a zero-point energy of 62.3 meV per atom, and at 298 K an entropy of 31.0 and a heat capacity of 19.2 J/(K·mol of atoms). The lowest gap in the spectrum runs from 252 to 398 cm⁻¹.", "The remaining notes are on the crystal's structure and ground state.", "The crystal lies 12 meV per atom above another structure of this formula, one built by analogy with a form of Ag₃VO₄, in space group C2/c."]}, "run_times": {"this_property": ["Our DFT code, r²SCAN single point (16 atoms, 256 k-points): 10 s on 4 vCPUs (AMD EPYC).", "Our DFT code, r²SCAN single point, 22 runs: from 17 s (16 atoms, 256 k-points) to 93 s (32 atoms, 128 k-points) on 16 vCPUs, summing to 20 min.", "Our DFT code, r²SCAN DFPT permittivity and Born charges with their ground state (16 atoms, 256 k-points, 256-point k-mesh for the field's response in a reduced basis): 4.2 min on 16 vCPUs (AMD EPYC).", "phonopy, phonon spectrum and thermal properties from given force constants (16 atoms): 2 s on 4 vCPUs (AMD EPYC).", "phonopy, phonon density of states from given force constants (16 atoms): 1 s on 4 vCPUs (AMD EPYC).", "phonopy, phonon dispersion from given force constants (16 atoms): 1 s on 4 vCPUs (AMD EPYC).", "Together these used 6.4 vCPU-hours."]}}